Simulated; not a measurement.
{"series": "Guests put into the same voids of amorphous Ti₃₇Al₂₇C₃₆, in which only the guest changes", "guest": "Ga", "host": "amorphous Ti₃₇Al₂₇C₃₆", "what": "One extra Ga atom, put in turn into each cell's roomiest void and the roomiest that lies 4.5 Å or more from that, and the lowest way that was found out of the place in which it comes to rest. That can be the site of a host atom, which it has pushed away. These are single hops, often uphill or with neighbours moving too, and not a path across the film.", "method": "Plane-wave PAW DFT in our DFT code, in neutral cells at the host's own lattice, with a Gaussian smearing of 0.1 eV and no vibrational terms. r²SCAN relaxed the atoms to about 0.025 eV/Å, and ran climbing-image elastic bands to 0.06, at the one k-point (¼, ¼, ¼) and without the program's default test that a top has only one unstable direction. Its energies are single points with a search for lower electronic states, on a shifted 2×2×2 mesh, with a smooth cutoff centred on 510 eV, and are extrapolated to no smearing. PBEsol and RPBE have the same structures, scaled to the host's volume in that functional, with no relaxation or search of their own, so a very low barrier can come out negative. They start from r²SCAN's state, or for a foreign guest from V to Ni afresh, with a moment on it.", "search": "The learned potential PET-MAD-S 1.6 let the guest fall, up to six times, to any lower state that it found within 2 Å or behind a barrier under 0.3 eV. It then pulled it in up to 16 directions until it rested in a well 2 Å or more away, and relaxed up to six of those paths. r²SCAN ran up to four of the lowest. From r²SCAN's start, another learned potential then made bands to up to 32 points around the guest, and r²SCAN ran up to three of the lowest. Where r²SCAN met a lower start, both searches proposed again from there, for up to six rounds in all. r²SCAN's lowest band from the last start that moves the guest 1.8 Å or more is given, with any that ends in a well preferred.", "definitions": "The solution energy is the cell's with the guest, less the host's and that of an atom of the guest's element. Where the host relaxed to a lower state once the guest was taken out, that state is the reference (host_settled_by_eV). The barrier is the path's top over its start, and the top over the element is the sum of those two. Any settling of the glass along the path counts in its top and end. Where the guest's resting place includes the chief moves of a still lower state, which the same cell reached once a guest was taken out in another run, that one is the reference (host_settled_in_another_run_by_eV). An element's reference is its crystal, relaxed in each functional: orthorhombic (α) Ga. A rate is (kT/h) exp(−barrier/kT), with that prefactor assumed, for a guest that is already at the start. It ignores the hop back, and so is no rate of diffusion. Neighbours lie within 0.45 Å of the sum of the two covalent radii. Charges and volumes are Bader's, and are null where the program warned of unstable basins at or beside the guest, and for Be, whose charges proved erratic. Moments are Hirshfeld's, and in a host that is otherwise no magnet a small one on the cell alone may be an artefact. atoms_near lists those within 3.6 Å of the guest, by their x, y and z from it in Å. band is at the one k-point, and gives each image's distance of the guest from its start in Å, and its energy in eV. Of the other bands, an unfinished one was usually stopped as too high, so its top is no saddle, and one to no well ends under 0.05 eV below its top. band's_warnings are the program's own codes. estimated_change_at_a_relaxed_volume_eV comes from the pressures and the bulk modulus, and isn't included in any value.", "lab_check": "This missed its check. It rests on three loose measurements of Cu's activation energy, with a mark of 25% on average. The last probably includes the energy of solution, and our mean top over the element is 58% under it. We found no value that we could use for amorphous Ta–N, Ta–Si–N, Ti–Si–N, W–N or a carbide. In 32 scored cases in metallic glasses the same barrier was on average 53% off, and too low in all. So these single hops' barriers and rates shouldn't be taken for those of long-range diffusion. No solution energy was checked.", "known_errors": "Sites differ, so in nitrides and carbides a case's mean solution energy has a standard error of about 0.24 eV (34% of its typical size), and its mean barrier one of 0.23 eV (18%). In other hosts those are 0.16 eV (26%) and 0.18 eV (16%). A missed path leaves a barrier too high, and a missed site leaves a solution energy too high and usually its barrier too low. A settling of the glass that no run exposed counts as binding, and leaves a solution energy too low. The later rounds of the search lowered the first round's top by over 0.1 eV in 161 of 791 voids. In 5% of hops the motion across the top is chiefly the host's, so the barrier of the guest's own step may differ. In 15 cases, a search twice as hard from another seed moved 90 solution energies by a mean of 0.24 eV (31% of their mean size): 22 down and 14 up by over 0.1 eV, and at worst by 2.0. It moved 88 barriers by a mean of 0.29 eV (22% of their mean size): 22 down and 24 up by over 0.1 eV, and at worst by 2.5. It moved those 15 cases' mean barriers by a mean of 0.16 eV (12% of their mean size). Going from the one k-point to the mesh moved 1309 barriers of voids and vacancies by a mean of 0.05 eV (5% of their mean size), and a 3×3×3 mesh then moved 16 voids' barriers by a mean of 0.02 eV (1% of their mean size). VASP's r²SCAN, on the same structures, differed from 23 barriers by a mean of 0.005 eV (0.5% of their mean size). The test of a top's order left 13 voids' barriers unchanged, 12 of them in metallic glasses. Three more, in trial cells of nitrides, gave no comparison, as the repeat found a lower start. No larger cell was tried.", "the_host": {"cells": "3 periodic cells with no surface, chosen from four or five for a low energy and no strong Bragg peak, though so small a cell can be partly ordered or demixed. Learned potentials quenched them from the melt (NEP89, under 1 GPa, at about 8 and 10 K/ps; PET-MAD-S 1.6 at about 200 K/ps). The learned PET-MAD-S 1.6 annealed each briefly and kept whichever of 550 or more local disturbances, swaps of unlike atoms among them, lowered it, and r²SCAN relaxed it to about zero stress. Such a glass can still settle further, and a deposited film can be more porous, less pure or crystalline.", "atoms_in_a_cell": {"Al": 30, "C": 40, "Ti": 40}, "in_r²SCAN_without_spin": {"density_g_cm3": 3.9, "one_cell's_rough_bulk_modulus_GPa": 140, "states_at_the_Fermi_level_per_eV_and_atom": 0.38}}, "over_the_voids": {"solution_energy_eV": {"count": 6, "mean": {"r²SCAN": 0.44, "PBEsol": 0.3, "RPBE": 0.53}, "r²SCAN's_range": [-0.8], "r²SCAN's_standard_error": 0.35, "methods'_agreement_beyond_0.05_eV": {"on_each_member's_sign": {"agree": 5, "disagree": 1}, "on_each_pair's_order": {"agree": 13, "disagree": 1, "too_close_to_tell": 1}}}, "barrier_eV": {"count": 6, "mean": {"r²SCAN": 1.0, "PBEsol": 1.05, "RPBE": 0.89}, "r²SCAN's_range": [0.74, 1.2], "r²SCAN's_standard_error": 0.07, "methods'_agreement_beyond_0.05_eV": {"on_each_member's_sign": {"agree": 6, "disagree": 0}, "on_each_pair's_order": {"agree": 10, "disagree": 1, "too_close_to_tell": 4}}}, "top_over_the_element_eV": {"count": 6, "mean": {"r²SCAN": 1.44, "PBEsol": 1.35, "RPBE": 1.42}, "r²SCAN's_range": [0.4, 2.43], "r²SCAN's_standard_error": 0.34, "methods'_agreement_beyond_0.05_eV": {"on_each_member's_sign": {"agree": 6, "disagree": 0}, "on_each_pair's_order": {"agree": 14, "disagree": 1}}}}, "voids": [{"cell": 1, "solution_energy_eV": {"r²SCAN": -0.8, "PBEsol": -0.96, "RPBE": -0.61}, "barrier_eV": {"r²SCAN": 1.2, "PBEsol": 1.14, "RPBE": 1.03}, "top_over_the_element_eV": {"r²SCAN": 0.4, "PBEsol": 0.18, "RPBE": 0.42}, "end_over_start_eV": {"r²SCAN": 0.92, "PBEsol": 1.0, "RPBE": 0.92}, "log10_of_the_hop's_rate_per_s": {"100 °C": {"r²SCAN": -3.3, "PBEsol": -2.5, "RPBE": -1.0, "spread": 2.3}, "400 °C": {"r²SCAN": 4.2, "PBEsol": 4.6, "RPBE": 5.4, "spread": 1.2}}, "in_r²SCAN": {"start's_distance_from_the_void_Å": 2.0, "at_the_start": {"neighbours": {"Al": {"count": 4, "shortest_Å": 2.5, "mean_Å": 2.63}, "Ti": {"count": 5, "shortest_Å": 2.6, "mean_Å": 2.75}}, "charge_e": null, "moment_μB": 0.0}, "host_atoms_displaced_over_1_Å_at_the_start": {"Al": 2}, "rise_in_the_cell's_pressure_on_insertion_GPa": 0.99, "estimated_change_at_a_relaxed_volume_eV": {"solution_energy": -0.02, "barrier": -0.02}, "at_the_top": {"neighbours": {"Al": {"count": 4, "shortest_Å": 2.46, "mean_Å": 2.59}, "Ti": {"count": 5, "shortest_Å": 2.53, "mean_Å": 2.94}}, "charge_e": null, "moment_μB": 0.0}, "moving_most_across_the_top": "Ti, 2.5 Å from the guest", "at_the_end": {"neighbours": {"Al": {"count": 5, "shortest_Å": 2.36, "mean_Å": 2.48}, "Ti": {"count": 4, "shortest_Å": 2.78, "mean_Å": 2.85}}, "charge_e": null, "moment_μB": 0.0}, "jump_Å": 2.77, "neighbours_left_behind": 5, "other_atoms_that_moved_over_1_Å": ["Al 1.8", "Ti 1.6", "Al 1.6", "C 1.0"], "band": [[0.0, 0.0], [0.0, 0.2], [0.2, 0.26], [0.3, 0.49], [0.4, 0.46], [1.1, 0.57], [1.5, 0.78], [1.7], [1.9, 0.82], [2.7, 0.78], [2.8, 0.7]], "other_bands'_tops_eV": ["1.54 (unfinished)", "1.74 (unfinished)", "2.68 (unfinished)"], "moved_with_spin": false, "rise_in_the_cell's_pressure_from_start_to_top_GPa": 0.33}}, {"cell": 1, "took_the_site_of_a_host_atom": "C", "barrier_eV": {"PBEsol": 0.98, "RPBE": 0.91}, "end_over_start_eV": {"PBEsol": 0.86}, "log10_of_the_hop's_rate_per_s": {"100 °C": {"r²SCAN": 0.3, "PBEsol": -0.4, "RPBE": 0.5, "spread": 0.9}, "400 °C": {"r²SCAN": 6.2, "PBEsol": 5.8, "RPBE": 6.3, "spread": 0.5}}, "host_settled_in_another_run_by_eV": {"r²SCAN": 0.41}, "in_r²SCAN": {"start's_distance_from_the_void_Å": 1.9, "at_the_start": {"neighbours": {"Al": {"count": 2, "shortest_Å": 2.53, "mean_Å": 2.56}, "C": {"count": 1, "shortest_Å": 2.17, "mean_Å": 2.17}, "Ti": {"count": 5, "shortest_Å": 2.54, "mean_Å": 2.72}}, "charge_e": null, "moment_μB": 0.0}, "host_atoms_displaced_over_1_Å_at_the_start": {"C": 4}, "rise_in_the_cell's_pressure_on_insertion_GPa": 2.32, "estimated_change_at_a_relaxed_volume_eV": {"solution_energy": -0.05, "barrier": -0.02}, "at_the_top": {"neighbours": {"Al": {"count": 2, "shortest_Å": 2.44, "mean_Å": 2.53}, "C": {"count": 1, "shortest_Å": 2.42, "mean_Å": 2.42}, "Ti": {"count": 5, "shortest_Å": 2.39, "mean_Å": 2.76}}, "charge_e": null, "moment_μB": 0.0, "atoms_near": "Ti 1.19 2.02 -0.46; Ti -0.82 -1.19 1.92; C -1.93 -1.46 0.18; Al -0.44 -2.13 -1.11; C 2.27 0.24 0.86; Al 0.85 0.04 -2.47; Ti 1.03 0.98 2.40; Ti 1.76 -2.46 0.56; Ti -2.26 2.15 0.40; Ti -2.55 -0.11 -2.06; C -0.72 3.28 -0.55; C 2.18 1.60 -2.24; C 0.15 -2.91 1.96; Ti 3.48 -0.11 -0.71; C 1.68 2.76 1.51"}, "moving_most_across_the_top": "the guest", "at_the_end": {"neighbours": {"Al": {"count": 2, "shortest_Å": 2.41, "mean_Å": 2.49}, "C": {"count": 1, "shortest_Å": 2.0, "mean_Å": 2.0}, "Ti": {"count": 5, "shortest_Å": 2.39, "mean_Å": 2.62}}, "charge_e": null, "moment_μB": 0.0}, "jump_Å": 2.04, "neighbours_left_behind": 4, "other_atoms_that_moved_over_1_Å": [], "band": [[0.0, 0.0], [0.2, 0.07], [0.3, 0.2], [0.6, 0.39], [0.9, 0.75], [1.4], [2.0, 0.82], [2.0, 0.86]], "band's_warnings": ["neb_end_point"], "other_bands'_tops_eV": ["1.12", "1.40", "1.40 (unfinished)", "1.40 (unfinished)"], "moved_with_spin": false, "rise_in_the_cell's_pressure_from_start_to_top_GPa": 0.17}}, {"cell": 2, "solution_energy_eV": {"r²SCAN": -0.1, "PBEsol": -0.25, "RPBE": 0.1}, "barrier_eV": {"r²SCAN": 0.92, "PBEsol": 1.08, "RPBE": 0.79}, "top_over_the_element_eV": {"r²SCAN": 0.82, "PBEsol": 0.83, "RPBE": 0.89}, "end_over_start_eV": {"r²SCAN": 0.6, "RPBE": 0.48}, "log10_of_the_hop's_rate_per_s": {"100 °C": {"r²SCAN": 0.5, "PBEsol": -1.7, "RPBE": 2.2, "spread": 3.9}, "400 °C": {"r²SCAN": 6.3, "PBEsol": 5.0, "RPBE": 7.2, "spread": 2.2}}, "in_r²SCAN": {"start's_distance_from_the_void_Å": 0.4, "at_the_start": {"neighbours": {"Al": {"count": 5, "shortest_Å": 2.46, "mean_Å": 2.57}, "Ti": {"count": 3, "shortest_Å": 2.61, "mean_Å": 2.7}}, "charge_e": null, "moment_μB": 0.0, "atoms_near": "Al -2.17 0.94 -0.67; Al 0.43 -2.16 -1.25; Al -0.68 0.60 2.41; Al 0.24 -1.92 1.70; Ti 1.91 0.28 -1.76; Al -2.11 -1.69 -0.21; Ti 0.67 2.60 0.55; Ti 2.09 0.46 1.75; C 2.42 1.54 -0.10; Al -0.39 2.38 -2.02; Al 2.69 -1.97 0.11"}, "host_atoms_displaced_over_1_Å_at_the_start": {}, "rise_in_the_cell's_pressure_on_insertion_GPa": 0.71, "estimated_change_at_a_relaxed_volume_eV": {"solution_energy": -0.02, "barrier": -0.06}, "at_the_top": {"neighbours": {"Al": {"count": 4, "shortest_Å": 2.39, "mean_Å": 2.47}, "Ti": {"count": 2, "shortest_Å": 2.59, "mean_Å": 2.89}}, "charge_e": null, "moment_μB": 0.0}, "moving_most_across_the_top": "the guest", "at_the_end": {"neighbours": {"Al": {"count": 4, "shortest_Å": 2.42, "mean_Å": 2.54}, "Ti": {"count": 2, "shortest_Å": 2.71, "mean_Å": 2.84}}, "charge_e": null, "moment_μB": 0.0}, "jump_Å": 4.05, "neighbours_left_behind": 8, "other_atoms_that_moved_over_1_Å": ["Al 2.0", "Al 1.6", "Al 1.2"], "band": [[0.0, 0.0], [0.1, -0.04], [0.1, 0.36], [0.2, 0.36], [0.4, 0.03], [1.5], [2.3, 0.34], [2.6, 0.26], [3.0, 0.5], [3.5, 0.52], [4.0, 0.42]], "band's_warnings": ["neb_end_point"], "other_bands'_tops_eV": ["0.78", "0.78", "1.04 (unfinished)", "1.78 (unfinished)"], "moved_with_spin": false, "rise_in_the_cell's_pressure_from_start_to_top_GPa": 0.84}}, {"cell": 2, "solution_energy_eV": {"r²SCAN": 0.29, "PBEsol": 0.23, "RPBE": 0.44}, "barrier_eV": {"r²SCAN": 0.74, "PBEsol": 0.79, "RPBE": 0.65}, "top_over_the_element_eV": {"r²SCAN": 1.03, "PBEsol": 1.02, "RPBE": 1.09}, "end_over_start_eV": {"r²SCAN": 0.48, "PBEsol": 0.49, "RPBE": 0.33}, "log10_of_the_hop's_rate_per_s": {"100 °C": {"r²SCAN": 2.9, "PBEsol": 2.2, "RPBE": 4.1, "spread": 1.9}, "400 °C": {"r²SCAN": 7.6, "PBEsol": 7.2, "RPBE": 8.3, "spread": 1.1}}, "in_r²SCAN": {"start's_distance_from_the_void_Å": 0.5, "at_the_start": {"neighbours": {"Al": {"count": 3, "shortest_Å": 2.41, "mean_Å": 2.57}, "C": {"count": 1, "shortest_Å": 2.12, "mean_Å": 2.12}, "Ti": {"count": 5, "shortest_Å": 2.5, "mean_Å": 2.67}}, "charge_e": null, "moment_μB": 0.0}, "host_atoms_displaced_over_1_Å_at_the_start": {}, "rise_in_the_cell's_pressure_on_insertion_GPa": 1.27, "estimated_change_at_a_relaxed_volume_eV": {"solution_energy": -0.06, "barrier": -0.02}, "at_the_top": {"neighbours": {"Al": {"count": 4, "shortest_Å": 2.42, "mean_Å": 2.52}, "C": {"count": 1, "shortest_Å": 2.42, "mean_Å": 2.42}, "Ti": {"count": 3, "shortest_Å": 2.6, "mean_Å": 2.68}}, "charge_e": null, "moment_μB": 0.0}, "moving_most_across_the_top": "the guest", "at_the_end": {"neighbours": {"Al": {"count": 5, "shortest_Å": 2.53, "mean_Å": 2.71}, "Ti": {"count": 3, "shortest_Å": 2.7, "mean_Å": 2.76}}, "charge_e": null, "moment_μB": 0.0}, "jump_Å": 2.23, "neighbours_left_behind": 5, "other_atoms_that_moved_over_1_Å": ["Al 1.9", "Al 1.1"], "band": [[0.0, 0.0], [0.2, 0.14], [0.7, 0.55], [1.3, 0.75], [1.7, 0.7], [1.9, 0.6], [2.1, 0.49], [2.2, 0.44]], "other_bands'_tops_eV": ["0.75", "1.45 (unfinished)", "1.84 (unfinished)", "1.91 (unfinished)"], "moved_with_spin": false, "rise_in_the_cell's_pressure_from_start_to_top_GPa": 0.26}}, {"cell": 3, "solution_energy_eV": {"r²SCAN": 0.41, "PBEsol": 0.28, "RPBE": 0.46}, "barrier_eV": {"r²SCAN": 1.18, "PBEsol": 1.23, "RPBE": 1.07}, "top_over_the_element_eV": {"r²SCAN": 1.6, "PBEsol": 1.5, "RPBE": 1.53}, "end_over_start_eV": {"r²SCAN": 0.33, "PBEsol": 0.56, "RPBE": 0.33}, "log10_of_the_hop's_rate_per_s": {"100 °C": {"r²SCAN": -3.1, "PBEsol": -3.7, "RPBE": -1.6, "spread": 2.1}, "400 °C": {"r²SCAN": 4.3, "PBEsol": 4.0, "RPBE": 5.1, "spread": 1.1}}, "in_r²SCAN": {"start's_distance_from_the_void_Å": 1.6, "at_the_start": {"neighbours": {"Al": {"count": 6, "shortest_Å": 2.49, "mean_Å": 2.61}, "C": {"count": 1, "shortest_Å": 2.19, "mean_Å": 2.19}, "Ti": {"count": 1, "shortest_Å": 2.74, "mean_Å": 2.74}}, "charge_e": null, "moment_μB": 0.0}, "host_atoms_displaced_over_1_Å_at_the_start": {}, "rise_in_the_cell's_pressure_on_insertion_GPa": 0.96, "estimated_change_at_a_relaxed_volume_eV": {"solution_energy": -0.03, "barrier": -0.09}, "at_the_top": {"neighbours": {"Al": {"count": 5, "shortest_Å": 2.31, "mean_Å": 2.47}}, "charge_e": -2.33, "volume_Å³": 28.5, "moment_μB": 0.0}, "moving_most_across_the_top": "the guest", "at_the_end": {"neighbours": {"Al": {"count": 6, "shortest_Å": 2.55, "mean_Å": 2.67}, "Ti": {"count": 1, "shortest_Å": 2.64, "mean_Å": 2.64}}, "charge_e": null, "moment_μB": 0.0}, "jump_Å": 3.07, "neighbours_left_behind": 5, "other_atoms_that_moved_over_1_Å": ["C 1.3", "Al 1.3"], "band": [[0.0, 0.0], [0.1, 0.39], [0.4, 0.51], [1.4, 1.11], [2.1, 0.97], [2.4, 0.98], [2.6, 0.84], [2.9, 0.6], [3.0, 0.46], [3.1, 0.38]], "other_bands'_tops_eV": ["1.24", "1.24 (unfinished)", "1.62 (unfinished)", "1.74 (unfinished)", "1.85 (unfinished)"], "moved_with_spin": false, "rise_in_the_cell's_pressure_from_start_to_top_GPa": 1.05}}, {"cell": 3, "doubts": ["Some of these results are doubtful; see the notes after them."], "solution_energy_eV": {"r²SCAN": 1.4, "PBEsol": 1.14, "RPBE": 1.43}, "barrier_eV": {"r²SCAN": 1.03, "PBEsol": 1.1, "RPBE": 0.9}, "top_over_the_element_eV": {"r²SCAN": 2.43, "PBEsol": 2.24, "RPBE": 2.33}, "end_over_start_eV": {"r²SCAN": -0.31, "PBEsol": -0.19, "RPBE": -0.32}, "log10_of_the_hop's_rate_per_s": {"100 °C": {"r²SCAN": -1.0, "PBEsol": -2.0, "RPBE": 0.7, "spread": 2.7}, "400 °C": {"r²SCAN": 5.4, "PBEsol": 4.9, "RPBE": 6.4, "spread": 1.5}}, "in_r²SCAN": {"start's_distance_from_the_void_Å": 0.4, "at_the_start": {"neighbours": {"Al": {"count": 3, "shortest_Å": 2.53, "mean_Å": 2.62}, "C": {"count": 2, "shortest_Å": 2.01, "mean_Å": 2.06}, "Ti": {"count": 4, "shortest_Å": 2.49, "mean_Å": 2.56}}, "charge_e": null, "moment_μB": 0.0}, "host_atoms_displaced_over_1_Å_at_the_start": {}, "rise_in_the_cell's_pressure_on_insertion_GPa": 1.79, "estimated_change_at_a_relaxed_volume_eV": {"solution_energy": -0.1, "barrier": -0.03}, "at_the_top": {"neighbours": {"Al": {"count": 3, "shortest_Å": 2.27, "mean_Å": 2.43}, "Ti": {"count": 4, "shortest_Å": 2.46, "mean_Å": 2.78}}, "charge_e": null, "moment_μB": 0.0, "atoms_near": "Al 1.29 -1.11 -1.50; Al 0.33 -0.53 2.27; Ti -1.14 1.68 1.39; C -2.31 -0.03 -1.09; Ti -1.03 1.19 -2.15; Al 1.10 2.36 -0.66; Ti -1.27 -1.70 -1.89; C -1.64 -0.26 2.31; C 0.13 -0.39 -2.95; Al 0.49 -3.03 -0.10; Ti -1.86 -2.17 1.35; Ti 2.36 1.44 1.88; Ti 2.58 -1.61 1.47; C 0.28 2.03 2.77; Al 3.36 0.55 -0.77"}, "moving_most_across_the_top": "the guest", "at_the_end": {"neighbours": {"Al": {"count": 4, "shortest_Å": 2.63, "mean_Å": 2.71}, "Ti": {"count": 5, "shortest_Å": 2.66, "mean_Å": 2.8}}, "charge_e": null, "moment_μB": 0.0}, "jump_Å": 3.56, "neighbours_left_behind": 6, "other_atoms_that_moved_over_1_Å": ["Al 2.7", "Al 2.4"], "band": [[0.0, 0.0], [0.5, 0.42], [1.2, 0.98], [2.1, 0.39], [2.3, 0.39], [3.0, 0.21], [3.3, 0.07], [3.5, -0.33], [3.5], [3.5, -0.55], [3.6, -0.3]], "band's_warnings": ["neb_end_point"], "other_bands'_tops_eV": ["0.98", "0.98", "1.08", "1.26", "1.14 (unfinished)"], "moved_with_spin": false, "rise_in_the_cell's_pressure_from_start_to_top_GPa": 0.25}, "notes_on_the_results": {"doubts": ["Between its ends the band dips 0.5 eV below both, so the barrier isn't that of leaving the lowest state on the way."]}}], "run_times": ["a search for paths on the learned potential PET-MAD-S 1.6 (111 atoms): 5,495 s on 16 vCPUs (AMD EPYC).", "r²SCAN relaxations and elastic bands in our DFT code, for a guest in a void, 12 runs (111 atoms): 33 to 86 s each on one H100.", "searches for saddles and their ends with a learned potential, and not DFT, 6 runs (111 atoms): 66 to 194 s each on one shared H100.", "searches for lower electronic states, and single points in r²SCAN, PBEsol and RPBE, in our DFT code, 6 runs (111 atoms): 66 to 94 s each on one H100.", "r²SCAN relaxation of an element's crystal in our DFT code (4 atoms): 23 s on 8 vCPUs (AMD EPYC).", "PBEsol relaxation of an element's crystal in our DFT code (4 atoms): 18 s on 8 vCPUs (AMD EPYC).", "RPBE relaxation of an element's crystal in our DFT code (4 atoms): 18 s on 8 vCPUs (AMD EPYC).", "searches for lower electronic states, and single points in r²SCAN, PBEsol and RPBE, in our DFT code, 3 runs (110 atoms): 23 to 27 s each on one H200."]}